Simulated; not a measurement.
{"material": "amorphous SiO₂/largely crystalline HfO₂ with an oxide layer of 50% Sr and 50% Y", "family": "dipole layers between amorphous silica and largely crystalline hafnia", "design": {"dopant": "Sr", "codopant": "Y", "share": 50}, "added_cations_1e14_per_cm2": {"Sr": 3.63, "Y": 3.63}, "method": "Learned potentials made this structure. NEP89 quenched the two films, and PET-MAD relaxed them, and then, with every mass set to 25 u, melted the middle of the stack at 5000 K, held it at 3200 K for 4.5 ps, cooled it to 1400 K in 9 ps and then to 100 K, and relaxed it. r²SCAN at 500 eV (PAW, Γ point, dipole correction) then relaxed it for up to 12 steps, towards 0.12 eV/Å. Atoms tagged 0 stayed where the potentials put them, and those tagged 2 moved as one body. The undoped stacks' and crystalline oxides' values were calculated beforehand in the DFT code, with the same PAW files. A threshold shift is the vacuum step of a blank, which is the same stack with a layer of HfO₂, less this stack's.", "check_against_measurements": "This method missed its check: for six elements, differences between mean shifts were 0.32 V off, where 0.25 was allowed and predicting no change gives 0.44. That supports a large change's direction, and not its size. The other quantities are unchecked. Measured with Sr alone, in other stacks: the most negative of five caps of unknown dose (Kirsch et al., Applied Physics Letters, 2008), whose shifts were 0.25 to 0.6 V in size (Sivasubramani et al., VLSI Symposium 2007). Measured with Y alone, in other stacks: −0.14 V for 0.1 nm of its oxide, and −0.22 V for 0.7 nm (Zheng et al., IEEE Transactions on Electron Devices, 2022).", "limits": "There is no silicon channel, gate metal or fixed charge, and the layer was put at the interface by hand. The potentials have no explicit long-range electrostatics. PET-MAD's energies favour large dipoles more than r²SCAN's do, so it probably exaggerates differences between layers. The slab's free faces can set its gap. The melt's height is fixed by an assumed volume for each oxide, which the added thickness mostly repeats.", "note": "This is one small glass. Its step scatters from glass to glass by 0.6 to 1.2 V, depending on the layer, so only the mean of many is a prediction. A state's shares are as the DFT code divides it among the atoms, and another division would give other shares.", "zero_of_the_shifts": "The blank only adds HfO₂ to HfO₂, which should shift nothing, yet its vacuum step lies 0.26 ± 0.05 V from that of the stack with no layer, for an unknown cause. So the zero of these shifts is unsure by about that much, and those from the blank were mostly more negative than the measured ones.", "threshold_shift_of_all_cells_V": {"mean": -0.611, "standard_error": 0.078, "cells": 128, "mean_from_the_stack_with_no_layer": -0.346}, "r2SCAN": {"vacuum_step_hafnia_less_silica_eV": -1.526, "slab_gap_eV": 4.157, "highest_filled_state_shares": {"O": 0.94, "Si": 0.0, "Hf": 0.03, "Y": 0.01, "Sr": 0.02}, "lowest_empty_state_shares": {"O": 0.4, "Si": 0.0, "Hf": 0.6, "Y": 0.0, "Sr": 0.0}, "threshold_shift_V": -0.369, "largest_force_left_eV_per_angstrom": 0.525, "dopants": {"Sr": {"effective_coordination_number": 5.1, "oxygen_bond_angstrom": 2.542, "share_of_its_oxygens_on_Si": 0.7, "share_of_its_oxygens_on_Hf": 0.35}, "Y": {"effective_coordination_number": 4.94, "oxygen_bond_angstrom": 2.229, "share_of_its_oxygens_on_Si": 0.68, "share_of_its_oxygens_on_Hf": 0.32}}, "Si_O_Si_bridges": 41, "oxygens_on_one_Si": 14, "O_O_bonds": 0}, "structure_from_the_learned_potentials": {"cell_angstrom": [10.5, 10.5, 29.0], "elements": "O O O O Si Si O Si Si Si Si O O Si O O O O Si O O O Si O O O Si Si O Si Si Si Si O O O O Si O O O Si O Si O O O O Si O O O O O O Si Si O Si O O O O O Si O O O O Si O O Hf O O O O O O O O O O O O O O Hf O Hf O Hf O O Hf O O O O O Hf Hf O Hf O O O O O Hf O Hf Hf Hf O Hf O Hf O Hf O O O O O O Hf Hf Hf O Hf O O O Hf Hf Hf O O O O Hf Hf O O Y O Y Sr Y O O O O Y O O O Sr Sr O Sr", "tags": "111001101011111101001001001001000101011101111011100000110100111010100101112111121122211222112212121121212222222112221212121211122212112121121112111111111111111111", "positions_angstrom": [[8.297, 7.93, 10.875], [0.126, 7.975, 12.138], [1.637, 3.861, 11.097], [1.158, 9.436, 7.2], [10.282, 9.322, 8.006], [7.605, 6.773, 11.796], [5.021, 1.342, 12.917], [3.871, 9.848, 6.514], [1.903, 4.356, 12.676], [7.702, 5.45, 6.466], [7.756, 0.195, 12.289], [4.422, 6.639, 10.924], [1.114, 6.369, 10.518], [2.524, 9.854, 13.83], [10.304, 7.276, 14.626], [9.639, 2.613, 11.899], [6.388, 6.367, 6.266], [9.236, 10.139, 11.774], [8.786, 3.986, 8.859], [4.925, 8.612, 6.344], [10.297, 4.378, 9.246], [4.45, 1.598, 8.836], [5.206, 7.167, 7.027], [7.422, 1.383, 11.254], [5.641, 7.363, 8.592], [8.546, 9.056, 5.426], [1.072, 7.736, 15.624], [4.771, 2.083, 7.322], [7.656, 3.997, 5.731], [1.185, 4.961, 9.855], [1.164, 9.407, 5.588], [3.706, 4.853, 7.922], [9.131, 0.048, 5.829], [4.92, 4.891, 9.032], [3.899, 6.18, 6.987], [7.928, 3.603, 10.128], [9.299, 10.493, 7.459], [8.097, 2.846, 11.544], [4.252, 10.218, 10.712], [2.392, 2.826, 16.217], [9.624, 7.906, 7.546], [9.665, 8.758, 11.049], [3.248, 5.102, 12.938], [1.686, 2.099, 14.945], [6.447, 9.702, 12.159], [0.422, 7.996, 5.18], [2.056, 0.846, 9.842], [6.809, 5.887, 10.658], [5.448, 6.261, 9.778], [3.931, 3.467, 7.091], [6.352, 2.299, 7.19], [4.395, 0.877, 6.279], [0.125, 0.099, 5.123], [2.744, 9.601, 5.329], [4.014, 9.447, 13.22], [4.958, 10.415, 12.224], [9.46, 7.758, 5.91], [7.922, 0.644, 13.812], [7.792, 2.586, 6.537], [8.871, 6.288, 5.69], [8.878, 6.095, 12.586], [7.164, 3.577, 12.654], [6.525, 6.911, 12.976], [8.246, 1.367, 5.547], [3.513, 0.399, 9.382], [8.867, 2.793, 7.748], [1.906, 2.844, 13.416], [2.251, 5.004, 8.621], [7.91, 5.144, 8.071], [10.304, 6.664, 13.085], [3.472, 9.816, 8.102], [10.421, 9.186, 9.653], [1.774, 2.5, 18.453], [2.881, 7.802, 18.267], [1.421, 9.498, 23.875], [8.394, 4.221, 18.232], [0.697, 5.313, 13.25], [5.529, 2.104, 16.579], [5.531, 9.685, 19.507], [6.664, 5.999, 23.877], [3.067, 9.511, 20.197], [8.009, 2.59, 16.078], [1.736, 7.747, 22.058], [9.479, 9.502, 23.825], [9.475, 6.006, 23.832], [8.097, 0.776, 18.286], [1.514, 6.369, 16.395], [5.516, 0.75, 23.446], [4.266, 4.257, 21.865], [8.108, 6.003, 22.355], [5.596, 2.364, 19.522], [4.44, 7.747, 19.648], [4.266, 0.75, 21.86], [6.992, 4.252, 22.062], [7.15, 5.999, 18.274], [6.991, 0.751, 22.061], [3.112, 5.999, 20.15], [4.222, 6.01, 23.823], [8.402, 5.971, 20.206], [7.53, 6.001, 16.373], [5.52, 4.251, 23.449], [4.359, 0.799, 19.787], [6.99, 7.751, 22.064], [4.614, 4.27, 19.749], [1.739, 0.75, 22.058], [9.518, 0.751, 21.871], [9.478, 2.501, 23.826], [6.665, 9.501, 23.877], [1.736, 4.253, 22.052], [2.854, 9.499, 22.341], [4.223, 9.502, 23.814], [9.589, 0.836, 19.721], [1.798, 9.641, 18.372], [0.273, 0.749, 23.452], [9.517, 4.253, 21.872], [5.516, 7.75, 23.45], [0.4, 2.497, 19.969], [0.274, 4.25, 23.453], [8.45, 7.757, 18.264], [0.271, 7.748, 23.456], [0.35, 9.389, 19.694], [1.42, 5.996, 23.876], [8.352, 9.524, 20.221], [1.421, 2.503, 23.869], [5.804, 7.659, 18.022], [3.069, 2.538, 20.171], [7.065, 2.585, 17.825], [2.856, 6.001, 22.344], [8.106, 9.501, 22.354], [4.223, 2.502, 23.814], [9.701, 4.209, 19.74], [6.665, 2.501, 23.873], [3.193, 4.288, 18.248], [5.622, 6.022, 19.925], [8.108, 2.501, 22.352], [9.608, 7.771, 19.855], [2.855, 2.502, 22.339], [5.808, 4.392, 17.984], [8.421, 2.528, 20.225], [9.518, 7.748, 21.871], [0.612, 4.198, 18.103], [1.916, 5.906, 18.371], [7.149, 9.325, 18.282], [4.265, 7.749, 21.862], [5.376, 4.231, 14.564], [6.473, 2.247, 14.422], [0.127, 2.154, 15.156], [4.352, 3.838, 16.326], [2.581, 8.099, 11.078], [0.925, 1.539, 11.568], [7.177, 9.581, 16.389], [0.386, 6.232, 19.58], [0.722, 8.882, 16.731], [1.619, 10.212, 12.56], [5.354, 5.028, 12.575], [3.061, 0.761, 18.226], [2.156, 8.442, 14.604], [0.493, 0.869, 18.08], [6.341, 7.699, 15.269], [9.535, 4.444, 15.899], [2.413, 0.614, 14.856], [9.257, 0.383, 15.898]]}, "structure_after_r2SCAN": {"cell_angstrom": [10.5, 10.5, 29.0], "elements": "O O O O Si Si O Si Si Si Si O O Si O O O O Si O O O Si O O O Si Si O Si Si Si Si O O O O Si O O O Si O Si O O O O Si O O O O O O Si Si O Si O O O O O Si O O O O Si O O Hf O O O O O O O O O O O O O O Hf O Hf O Hf O O Hf O O O O O Hf Hf O Hf O O O O O Hf O Hf Hf Hf O Hf O Hf O Hf O O O O O O Hf Hf Hf O Hf O O O Hf Hf Hf O O O O Hf Hf O O Y O Y Sr Y O O O O Y O O O Sr Sr O Sr", "tags": "111001101011111101001001001001000101011101111011100000110100111010100101112111121122211222112212121121212222222112221212121211122212112121121112111111111111111111", "positions_angstrom": [[8.166, 7.909, 10.715], [-0.028, 8.136, 12.006], [1.633, 4.312, 11.092], [1.158, 9.436, 7.2], [10.282, 9.322, 8.006], [7.48, 6.807, 11.693], [4.651, 1.662, 12.707], [3.871, 9.848, 6.514], [1.831, 4.731, 12.685], [7.702, 5.45, 6.466], [7.441, 0.304, 12.248], [4.286, 6.664, 10.868], [0.957, 6.7, 10.112], [2.097, 10.294, 13.664], [9.831, 7.605, 14.476], [9.542, 2.558, 11.808], [6.388, 6.367, 6.266], [8.815, 10.086, 11.766], [8.786, 3.986, 8.859], [4.925, 8.612, 6.344], [10.303, 4.364, 9.268], [4.45, 1.598, 8.836], [5.206, 7.167, 7.027], [7.182, 1.508, 11.223], [5.641, 7.363, 8.592], [8.546, 9.056, 5.426], [0.579, 8.228, 15.405], [4.771, 2.083, 7.322], [7.656, 3.997, 5.731], [1.115, 5.204, 9.737], [1.164, 9.407, 5.588], [3.706, 4.853, 7.922], [9.131, 0.048, 5.829], [4.886, 4.879, 9.046], [3.899, 6.18, 6.987], [7.91, 3.656, 10.13], [9.299, 10.493, 7.459], [7.992, 2.902, 11.562], [3.934, 10.304, 10.69], [1.879, 3.315, 15.994], [9.624, 7.906, 7.546], [9.446, 8.868, 10.95], [3.189, 5.397, 13.106], [1.177, 2.548, 14.757], [6.048, 9.889, 12.204], [0.422, 7.996, 5.18], [1.926, 1.079, 9.528], [6.691, 5.852, 10.634], [5.354, 6.272, 9.763], [3.931, 3.467, 7.091], [6.352, 2.299, 7.19], [4.395, 0.877, 6.279], [0.125, 0.099, 5.123], [2.744, 9.601, 5.329], [3.671, 9.832, 13.28], [4.597, 10.689, 12.151], [9.46, 7.758, 5.91], [7.605, 0.747, 13.762], [7.792, 2.586, 6.537], [8.871, 6.288, 5.69], [8.76, 6.165, 12.515], [7.181, 3.675, 12.731], [6.401, 6.993, 12.863], [8.246, 1.367, 5.547], [3.376, 0.48, 9.274], [8.867, 2.793, 7.748], [1.669, 3.198, 13.291], [2.251, 5.004, 8.621], [7.91, 5.144, 8.071], [10.092, 6.926, 13.012], [3.472, 9.816, 8.102], [10.285, 9.348, 9.645], [1.162, 3.15, 18.108], [2.274, 8.477, 17.96], [0.746, 10.194, 23.477], [7.847, 4.991, 17.748], [0.649, 5.733, 13.18], [4.916, 2.519, 16.749], [4.902, 10.372, 19.175], [5.989, 6.696, 23.48], [2.428, 10.215, 19.836], [7.424, 2.959, 15.981], [1.061, 8.444, 21.66], [8.804, 10.199, 23.428], [8.8, 6.703, 23.435], [7.544, 1.339, 17.998], [1.213, 6.928, 16.094], [4.841, 1.446, 23.049], [3.591, 4.953, 21.467], [7.433, 6.7, 21.958], [5.007, 3.109, 19.407], [3.822, 8.45, 19.282], [3.591, 1.446, 21.462], [6.317, 4.948, 21.664], [6.48, 6.71, 17.821], [6.316, 1.448, 21.664], [2.487, 6.666, 19.802], [3.547, 6.706, 23.425], [7.73, 6.686, 19.782], [6.634, 6.658, 15.892], [4.845, 4.948, 23.052], [3.764, 1.525, 19.393], [6.315, 8.448, 21.667], [4.005, 4.969, 19.412], [1.064, 1.446, 21.66], [8.843, 1.448, 21.474], [8.803, 3.198, 23.429], [5.99, 10.198, 23.48], [1.062, 4.95, 21.654], [2.179, 10.196, 21.944], [3.548, 10.199, 23.417], [9.015, 1.458, 19.37], [1.212, 10.274, 18.084], [-0.402, 1.446, 23.055], [8.842, 4.95, 21.475], [4.841, 8.447, 23.053], [-0.286, 3.161, 19.596], [-0.401, 4.947, 23.056], [7.784, 8.513, 17.756], [-0.404, 8.445, 23.058], [-0.315, 10.054, 19.346], [0.745, 6.693, 23.478], [7.662, 10.146, 19.856], [0.746, 3.2, 23.471], [5.145, 8.377, 17.636], [2.416, 3.205, 19.793], [6.571, 3.248, 17.787], [2.182, 6.698, 21.947], [7.431, 10.198, 21.956], [3.548, 3.198, 23.416], [9.097, 4.943, 19.306], [5.99, 3.197, 23.476], [2.646, 4.933, 17.886], [4.994, 6.736, 19.511], [7.433, 3.197, 21.955], [8.89, 8.454, 19.433], [2.18, 3.199, 21.942], [5.263, 5.0, 17.684], [7.729, 3.25, 19.733], [8.844, 8.445, 21.474], [0.071, 4.864, 17.806], [1.334, 6.52, 18.056], [6.42, 10.048, 17.855], [3.59, 8.446, 21.464], [5.176, 4.085, 14.442], [5.929, 2.013, 14.685], [-0.387, 2.686, 14.87], [3.882, 4.293, 16.048], [2.457, 8.169, 11.127], [0.945, 1.981, 11.242], [6.231, 10.556, 15.978], [-0.278, 6.94, 19.164], [0.137, 9.395, 16.441], [1.416, 10.641, 12.27], [5.29, 4.994, 12.565], [2.441, 1.389, 17.882], [1.61, 8.887, 14.322], [-0.093, 1.49, 17.741], [5.767, 8.5, 14.689], [8.381, 4.891, 15.07], [1.844, 1.013, 14.72], [8.903, 0.88, 15.778]]}, "run_times": ["melt and quench of 2 cells with the learned potential PET-MAD, 64 runs (162 atoms): 1,998 to 7,492 s each on 4 vCPUs (AMD EPYC, Intel Xeon).", "r²SCAN relaxation, 128 runs (162 atoms): 122 to 1,138 s each on 16 vCPUs (AMD EPYC, Intel Xeon).", "HSE06 single point, 4 runs (162 atoms): 464 to 1,174 s each on 16 vCPUs (AMD EPYC, Intel Xeon)."]}